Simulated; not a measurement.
{"formula": "BaRu3O9", "space_group": "P2_1/m", "property": "band gap", "method": {"name": "HSE06, without phonons or spin–orbit coupling", "program": "dft", "known_error": "In our one test on a magnet of a 4d or 5d metal HSE06's gap was about 2 eV wider than the measured one, and in 44 magnetic insulators of 3d metals it missed by 0.7 eV on average."}, "notes": ["Whether the gap is direct is judged in the zone of the magnetic cell, which is twice as large as the crystal's primitive cell and folds its bands.", "The remaining notes are on the crystal's structure and ground state.", "Without a U, r²SCAN can turn an insulating oxide or halide with moments into a metal.", "r²SCAN can give a metal moments that are too large, or that the real one lacks, and can choose the wrong order."], "caution": "Some of these results are doubtful; see the notes after them.", "values": {"band_gap_eV": 0.25, "gap_type": "indirect", "least_direct_gap_eV": 0.45}, "structure": {"cell": {"a": 5.674, "b": 7.535, "c": 7.824, "beta": 94.09}, "sites": [["Ba", "2e", 0.0312, 0.25, 0.4297], ["Ru", "2a", 0, 0, 0], ["Ru", "4f", 0.4718, 0.0033, 0.6971], ["O", "2e", 0.0393, 0.25, 1.0057], ["O", "2e", 0.4192, 0.25, 0.687], ["O", "2e", 0.4824, 0.25, 0.2967], ["O", "4f", 0.1736, 0.5195, 0.7931], ["O", "4f", 0.2901, 0.526, 0.1276], ["O", "4f", 0.2928, 0.5282, 0.4752]], "relaxed_in": "r²SCAN", "starting_structure": "a calculated one from the Alexandria database"}, "ground_state": {"method": "r²SCAN", "program": "dft", "energy_above_hull_meV_per_atom": 89, "band_gap_eV": 0.0, "magnetic_order": "antiferromagnetic"}, "notes_on_the_results": {"notes": ["HSE06 can hold up moments and open a false gap in a compound of a 4d or 5d metal that is really a metal, as many ruthenates and molybdates are.", "The remaining notes are on the crystal's structure and ground state.", "The ground state leaves out spin–orbit coupling, which is strong on Ru, and can change or remove the moments, and with them the order and any gap."]}, "run_times": {"this_property": ["HSE06 single point with band energies, 2 runs (52 atoms, 18 k-points, spin-polarised): 2.8 min (bands at 7 k-points) and 3.5 min (bands at 11 k-points) on 32 vCPUs (AMD EPYC).", "PBEsol+U single point, 6 runs (52 atoms, 6 k-points, spin-polarised): 24 to 29 s each on 4 vCPUs (AMD EPYC), summing to 2.6 min.", "PBEsol+U search for the lowest filling of the orbitals (52 atoms, 6 k-points, spin-polarised, light settings): 32 s on 4 vCPUs (AMD EPYC).", "HSE06 single point with band energies (52 atoms, 18 k-points, bands at 11 k-points, spin-polarised): 6.2 h on 32 vCPUs (AMD EPYC).", "Together these used 201 vCPU-hours."]}}